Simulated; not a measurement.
{"step": "H in the O vacancy + H on a nearby anion → the vacancy + H₂, in a cell of charge +2, on a path that also includes another move of the atoms", "site": "a vacancy of O", "place": "3.4 Å into the amorphous InGaZnO₄ from interface 2, amorphous InGaZnO₄ over amorphous SiO₂", "stack": "amorphous SiO₂ on amorphous InGaZnO₄ (model 2)", "model": "The clean cell has 245 atoms and is 11.0 × 11.0 Å in the plane. It repeats 14 Å of amorphous InGaZnO₄ and 13 Å of amorphous SiO₂, with no vacuum. The periodic stack has 14 Å of amorphous InGaZnO₄ and 13 Å of amorphous SiO₂, with two abrupt interfaces and no hydrogen. Both glasses were melted and quenched together, with walls to keep their cations from mixing, on the learned potential NEP89, and then annealed on the learned potential PET-MAD, while a restraint kept the layers from polarising along the normal. This one was chosen from 8 that r²SCAN relaxed, by their energies, gaps, built-in fields and odd coordinations. r²SCAN aged it by keeping whichever of 280 local disturbances lowered it, and relaxed its atoms and its period at a fixed area. It is one model of many possible local structures.", "method": "Plane-wave PAW DFT in our DFT code, with waves that fade out about a cutoff of 510 eV and end at 561, the one k-point (¼, ¼, ¼) and 0.01 eV of Gaussian smearing. A model of springs sketched routes for this step, with its possible partners and the sides from which they meet. A learned potential followed those, and proposed 4 routes. The meta-GGA r²SCAN took a single point at each one's top, and relaxed the ends of each, with all atoms free in a fixed lattice. It ran a climbing-image nudged elastic band of five inner images on 3 of them, and the one with about the lowest top is given, with a preference for the named bonds and for low ends. That path dipped under an end, so it was run again from the dip. The screened hybrid HSE06 then relaxed that route's ends and band again. The values in the double range-separated hybrid HISS are single points on HSE06's structures. A charge's periodic images are removed by this study's own solution of Komsa and Pasquarello's model for layered dielectrics. A band edge is the bulk's in the same functional, lined up by the potential in its layer. Every functional's start, top and end were solved with a search for lower electronic states. This is one step at one site of one model, and another mechanism can be lower. The energies have no vibrations, tunnelling or temperature.", "known_errors": "Against 10 measured activation energies of H₂'s reaction with dangling bonds and of the H's loss, with zero-point terms, HSE06 was 0.35 eV off on average (16% of their size). That missed our marks, but beat predicting no change between like cases. The others' mean misses were: HISS 0.36 eV (17%), r²SCAN 0.39 eV (18%). At the Si and Ge of a channel, its barriers counted from H₂ in the gas were on average 0.33 eV too low (21%), and its energies to free an H atom 0.48 eV too high (18%). Some of the measured barriers count from H₂ dissolved in the oxide, which could move that first error by 0.1 eV (6%) either way. Those are all in Si, SiGe, SiC or SiO₂, and no other material's, passivant's or step's energy was checked. In 162 cases drawn at random, a wider search from another seed found a top over 0.1 eV lower in r²SCAN for 11, by up to 1.05 eV (65% of its barrier). In 124 cases, VASP's r²SCAN barrier on the same structures differed by 0.01 eV on average (0.9%).", "notes": ["In HSE06 and r²SCAN the end lies under 0.03 eV below the top, and so is hardly a minimum.", "In HSE06 the path from the end has to climb at least 0.83 eV out of a well past the top, which is more than its barrier. So no rate is given that way.", "In HSE06 the path passes a well of at least 0.83 eV, so it is more than one step, and only one of its tops was climbed.", "In r²SCAN another route's end, with the products placed otherwise, lies 0.07 eV under this one's, so the barrier from there is that much higher.", "The two paths differ in whether Ga2–O231, In26–O73, In27–O63, Ga8–O188, In31–O198 and Zn53–O68 change, so some of the functionals' spread may come from that."], "conventions": "The reaction energy is the end's less the start's. Each is this route's own local minimum, with the reactants or the products side by side, and their lowest form can lie well under it. Atoms keep their numbers in the clean stack, but for added ones and the site's own H, which follow those, and z runs across the layers. Each near atom is given in one periodic image, so a bond may cross the cell's edge. An IAO charge is an atom's charge in our DFT code's intrinsic atomic orbitals. This thin cell's gap is wider than the bulk's, so it can hold a carrier on atoms that it would leave in a thick layer.", "bonds_in_HSE06": {"broken": ["Ga2–O231", "In26–O73", "In27–O63", "In39–H246", "Zn49–H246", "Zn57–O208", "O188–H247"], "formed": ["Ga8–O188", "In31–O198", "Zn53–O68", "Zn57–O238", "H246–H247"]}, "reaction_energy_eV": {"HSE06": 1.74, "HISS": 1.82, "r²SCAN": 1.58}, "paths": {"HSE06": {"distance_along_it_angstrom": [0.0, 2.06, 4.01, 5.93, 7.3, 9.23, 9.63], "uncorrected_energy_eV": [0.0, 0.22, 1.72, 1.1, 0.89, 1.76, 1.74], "lengths_angstrom": {"Ga2–O231": [1.98, 2.01, 2.18, 3.52, 3.54, 3.02, 2.99], "Ga8–O188": [2.99, 2.29, 1.98, 1.97, 1.97, 1.97, 1.96], "Ga8–H246": [3.36, 2.99, 2.66, 2.93, 3.56, 3.52, 3.51], "In26–O73": [2.38, 3.47, 3.58, 3.73, 3.8, 3.67, 3.66], "In27–O63": [2.28, 2.53, 2.78, 2.79, 2.74, 3.04, 3.06], "In31–O198": [2.81, 2.63, 2.5, 2.51, 2.51, 2.49, 2.5], "In39–H246": [1.88, 1.88, 2.25, 2.46, 2.76, 2.6, 2.58], "Zn49–H246": [1.78, 1.95, 2.85, 2.59, 2.24, 2.2, 2.18], "Zn53–O68": [2.58, 2.17, 2.1, 2.15, 2.15, 2.22, 2.23], "Zn57–O208": [2.1, 2.14, 2.19, 2.21, 2.22, 2.93, 3.18], "Zn57–O238": [3.5, 3.52, 3.61, 3.61, 3.6, 2.49, 2.16], "O188–H247": [0.97, 0.97, 2.05, 2.44, 3.28, 3.48, 3.53], "H246–H247": [3.11, 2.83, 0.77, 0.75, 0.76, 0.76, 0.76]}}, "r²SCAN": {"distance_along_it_angstrom": [0.0, 1.05, 2.13, 3.24, 4.49, 5.6, 5.87], "uncorrected_energy_eV": [0.0, 0.15, 1.34, 1.36, 1.33, 1.55, 1.55], "lengths_angstrom": {"Ga8–H246": [3.03, 2.77, 2.64, 2.84, 3.56, 3.58, 3.59], "In39–H246": [1.89, 1.79, 2.02, 2.31, 2.5, 2.5, 2.5], "Zn49–H246": [1.84, 2.55, 3.06, 2.53, 2.3, 2.32, 2.32], "Zn57–O208": [2.14, 2.15, 2.17, 2.19, 2.26, 3.03, 3.19], "Zn57–O238": [3.49, 3.63, 3.63, 3.6, 3.52, 2.43, 2.19], "O188–H247": [0.97, 0.97, 1.46, 2.4, 3.26, 3.39, 3.43], "H246–H247": [2.91, 2.18, 0.91, 0.76, 0.76, 0.76, 0.76]}}}, "hydrogen's_vibrations_in_r²SCAN": {"moving_atoms_with_all_others_held": ["H246", "H247"], "harmonic_modes_per_cm": {"start": [600, 755, 791, 901, 1297, 3525], "top": [215, 333, 378, 467, 680, 4101], "end": [215, 333, 379, 462, 683, 4102]}, "note": "The top's unstable mode needs atoms that are held here, so it isn't among these, and the top's zero-point term keeps a mode too many.", "zero_point_energy_to_add_eV": {"barrier": {"H": -0.105, "D": -0.074}, "reverse_barrier": {"H": 0.0, "D": 0.0}, "reaction_energy": {"H": -0.105, "D": -0.074}}}, "electrons_in_HSE06": {"gap of amorphous InGaZnO₄, eV": 2.62, "start": {"iao_charges": {"H246": -0.34, "H247": 0.37, "Ga8": 1.01, "Zn49": 1.51, "In39": 1.1, "O188": -0.92}}, "top": {"iao_charges": {"H246": 0.02, "H247": 0.01, "Ga8": 0.96, "Zn49": 1.51, "In39": 1.22, "O188": -1.0}}, "end": {"iao_charges": {"H246": 0.01, "H247": 0.02, "Ga8": 0.95, "Zn49": 1.51, "In39": 1.22, "O188": -1.0}}}, "ends_in_HSE06": {"start": [{"atom": "H246", "bonds_angstrom": {"Zn49": 1.784, "In39": 1.879}, "bond_angles_degrees": [142.7]}, {"atom": "H247", "bonds_angstrom": {"O188": 0.965}}, {"atom": "Ga8", "bonds_angstrom": {"O238": 1.811, "O85": 1.861, "O88": 1.895, "O69": 1.905}, "bond_angles_degrees": [95.1, 97.2, 97.4, 109.6, 129.1, 132.4]}, {"atom": "Zn49", "bonds_angstrom": {"H246": 1.784, "O219": 1.927, "O66": 1.983, "O72": 2.019}, "bond_angles_degrees": [90.2, 104.5, 109.8, 113.6, 117.9, 118.1]}, {"atom": "In39", "bonds_angstrom": {"H246": 1.879, "O236": 2.093, "O84": 2.196, "O68": 2.206, "O101": 2.23, "O231": 2.346}}, {"atom": "O188", "bonds_angstrom": {"H247": 0.965, "Zn46": 2.044, "In35": 2.175, "Zn54": 2.208}, "bond_angles_degrees": [84.1, 96.3, 100.7, 102.9, 104.6, 157.0]}], "end": [{"atom": "H246", "bonds_angstrom": {"H247": 0.757}}, {"atom": "H247", "bonds_angstrom": {"H246": 0.757}}, {"atom": "Ga8", "bonds_angstrom": {"O69": 1.889, "O85": 1.911, "O88": 1.946, "O188": 1.961, "O238": 2.032}}, {"atom": "Zn49", "bonds_angstrom": {"O219": 1.888, "O72": 1.911, "O66": 1.921}, "bond_angles_degrees": [100.4, 120.6, 126.3]}, {"atom": "In39", "bonds_angstrom": {"O236": 2.026, "O231": 2.075, "O68": 2.135, "O84": 2.227, "O101": 2.232}}, {"atom": "O188", "bonds_angstrom": {"Ga8": 1.961, "Zn46": 1.998, "In35": 2.072, "Zn54": 2.244}, "bond_angles_degrees": [80.9, 86.6, 97.5, 113.8, 141.9, 142.2]}]}, "near_atoms_in_HSE06_angstrom": {"start": {"H247": [2.35, -1.62, 0.29], "H246": [0.21, 0.63, 0.07], "Zn49": [-1.4, 0.82, 0.82], "O69": [0.39, -2.31, 0.83], "O121": [-1.82, -1.69, -1.25], "Zn47": [-0.3, -1.84, -2.3], "Ga8": [1.1, -1.58, 2.44], "In39": [1.69, 1.6, -0.56], "O72": [-2.25, -0.93, 1.36], "O231": [0.68, 3.4, 0.56], "O238": [-0.15, -0.54, 3.24], "O219": [-2.77, 1.73, -0.19], "O188": [3.17, -2.12, 0.36], "O101": [1.06, 1.99, -2.67], "O236": [3.2, 0.44, -1.43], "O66": [-1.59, 2.14, 2.28], "O85": [2.55, -0.44, 2.68], "In27": [-2.03, -1.37, 3.48], "In35": [2.6, -3.71, -1.0], "O84": [2.92, 2.14, 1.17], "Zn45": [-4.15, -0.73, 0.96], "Zn54": [4.55, -0.96, -0.92], "O209": [3.64, -2.29, -2.22], "O88": [1.96, -3.18, 2.99], "O179": [-1.06, -3.54, 2.85], "Zn51": [0.72, -4.24, 1.92], "Zn46": [4.18, -1.22, 1.9], "O63": [-3.63, 0.24, 3.25], "O68": [2.81, 3.41, -1.17], "Zn57": [3.03, -0.91, 4.66], "Ga13": [-3.27, 2.07, 3.07], "O228": [5.17, 0.22, 1.02], "Ga2": [2.51, 4.16, 0.53], "In31": [2.15, 3.77, -3.15], "In26": [4.96, 2.27, 0.78], "O187": [-5.16, -2.54, 1.5], "O208": [4.87, -1.49, 3.81], "O198": [2.12, -4.56, -4.04], "O73": [4.17, 4.47, 1.23], "Zn53": [5.12, 4.52, -1.47]}, "top, those over 0.1 Å from the start": {"H247": [0.0, 0.0, 0.0], "H246": [-0.24, 0.69, -0.21], "Zn49": [-1.85, 0.67, 1.28], "O69": [0.28, -2.51, 0.66], "Zn47": [-0.3, -1.79, -2.21], "Ga8": [1.42, -1.6, 1.9], "In39": [1.97, 2.01, -0.54], "O72": [-2.27, -1.18, 1.52], "O231": [0.39, 2.99, 0.37], "O238": [0.13, -0.73, 3.11], "O219": [-2.85, 1.67, 0.01], "O188": [2.85, -1.91, 0.58], "O101": [1.13, 2.15, -2.62], "O236": [3.28, 0.7, -1.36], "O66": [-1.61, 2.04, 2.61], "O85": [2.63, -0.31, 2.69], "In27": [-1.63, -1.76, 3.51], "In35": [2.46, -3.45, -0.75], "O84": [3.2, 2.66, 1.19], "Zn45": [-4.22, -0.87, 1.15], "Zn54": [4.43, -0.86, -0.66], "O209": [3.6, -2.09, -2.02], "O179": [-1.04, -3.73, 2.83], "Zn46": [4.15, -1.43, 2.01], "O63": [-3.81, 0.31, 3.07], "O68": [3.01, 3.75, -1.21], "Zn57": [2.18, -1.01, 4.5], "Ga13": [-3.42, 2.11, 3.18], "O228": [5.05, 0.09, 1.05], "Ga2": [2.93, 4.62, 0.48], "In31": [2.15, 3.93, -3.26], "In26": [5.15, 2.07, 0.74], "O187": [-5.17, -2.64, 1.51], "O208": [4.95, -1.63, 3.8], "O198": [2.12, -4.7, -4.01], "O73": [4.06, 5.49, 1.52], "Zn53": [5.02, 4.62, -1.58]}, "end, those over 0.1 Å from the start": {"H247": [0.0, -0.01, 0.01], "H246": [-0.22, 0.69, -0.18], "Zn49": [-1.86, 0.68, 1.26], "O69": [0.29, -2.47, 0.65], "Zn47": [-0.29, -1.79, -2.18], "Ga8": [1.46, -1.62, 1.87], "In39": [1.97, 2.0, -0.55], "O72": [-2.24, -1.17, 1.55], "O231": [0.39, 2.98, 0.37], "O238": [0.19, -0.79, 3.22], "O219": [-2.83, 1.68, -0.01], "O188": [2.9, -1.95, 0.58], "O101": [1.14, 2.15, -2.62], "O236": [3.28, 0.69, -1.35], "O66": [-1.59, 2.01, 2.62], "O85": [2.62, -0.33, 2.66], "In27": [-1.62, -1.77, 3.54], "In35": [2.48, -3.47, -0.77], "O84": [3.19, 2.65, 1.19], "Zn45": [-4.21, -0.87, 1.17], "Zn54": [4.44, -0.88, -0.65], "O209": [3.62, -2.09, -2.03], "O179": [-1.03, -3.74, 2.82], "Zn51": [0.74, -4.33, 1.99], "Zn46": [4.16, -1.43, 2.03], "O63": [-3.83, 0.3, 3.06], "O68": [3.01, 3.75, -1.2], "Zn57": [1.93, -1.04, 4.47], "Ga13": [-3.42, 2.1, 3.17], "O228": [5.05, 0.08, 1.05], "Ga2": [2.91, 4.58, 0.5], "In31": [2.16, 3.93, -3.26], "In26": [5.14, 2.07, 0.74], "O187": [-5.15, -2.64, 1.51], "O208": [4.98, -1.64, 3.8], "O198": [2.12, -4.69, -4.02], "O73": [4.04, 5.47, 1.53], "Zn53": [5.03, 4.62, -1.58]}}, "other_routes_in_r²SCAN": ["Its top lies 0.01 eV over the given one's.", "Its top lies 0.06 eV over the given one's."], "run_times": ["r²SCAN relaxation in our DFT code (245 atoms): 64 s on 16 vCPUs (AMD EPYC).", "r²SCAN single point with a search for lower states in our DFT code, 4 runs (245 to 246 atoms): 119 to 412 s each on 16 vCPUs (AMD EPYC, Intel Xeon).", "sketches of the reaction's routes from a model of springs: 4 s on 2 vCPUs (Intel Xeon).", "searches for saddles and their ends with a learned potential, and not DFT (246 atoms): 52 s on one shared H100.", "r²SCAN single point in our DFT code, 4 runs (246 atoms): 41 to 62 s each on 16 vCPUs (AMD EPYC, Intel Xeon).", "r²SCAN relaxation of a reaction's end in our DFT code, 10 runs (246 atoms): 73 to 260 s each on 16 vCPUs (AMD EPYC, Intel Xeon).", "r²SCAN elastic band in our DFT code, 4 runs (246 atoms): 843 to 4,543 s each on 16 vCPUs (AMD EPYC, Intel Xeon).", "HSE06 relaxation in our DFT code (245 atoms): 499 s on 16 vCPUs (AMD EPYC).", "HSE06 single point with a search for lower states in our DFT code, 4 runs (245 to 246 atoms): 34 to 36 s each on one H200.", "HSE06 relaxation of a reaction's end in our DFT code, 2 runs (246 atoms): 21 to 24 s each on one H200.", "HSE06 elastic band in our DFT code (246 atoms): 166 s on one H200.", "HISS single point with a search for lower states in our DFT code, 4 runs (245 to 246 atoms): 50 to 61 s each on one H200.", "r²SCAN displacements of hydrogen in our DFT code, 3 runs (246 atoms): 260 to 366 s each on 16 vCPUs (AMD EPYC)."]}